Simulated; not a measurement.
{"formula": "Ba3NiTa2O9", "space_group": "P-3m1", "property": "the electronic and static permittivities, Born charges and optical vibrations at Γ", "method": {"name": "the dielectric response, starting from the crystal as relaxed in r²SCAN+D3", "program": "our DFT code", "run_in": "r²SCAN+D3, with HSE06's ε∞", "by_quantity": ["birefringence: HSE06, on the structure from r²SCAN+D3, of the electrons alone, at long wavelengths; in size", "electronic permittivity: HSE06, on the structure from r²SCAN+D3", "refractive index: HSE06, on the structure from r²SCAN+D3, of the electrons alone, at long wavelengths"], "in_general": "Perturbation theory gives the electronic permittivity and, except in most magnets, the Born charges. Where it can't take the ground state's functional, another stands in. Harmonic vibrations give the ions' part. Against measurements, r²SCAN's electronic permittivity was typically 5% off (HSE06's 2%), at worst 31% high or 66% low, and the top frequency 3%. Across 120 crystals, r²SCAN's static permittivity was typically 4% off below 20, and 21% above. Our DFT code gives the electrons' response and force constants. A repeat uses VASP. Our own scripts take slopes where runs give only forces or Berry phases, impose symmetry and sum rules, find the modes, and apply Gonze and Lee's formulas."}, "structure": {"cell": {"a": 5.74, "c": 7.062}, "sites": [["Ba", "1a", 0, 0, 0], ["Ba", "2d", "1/3", "2/3", 0.3389], ["Ni", "1b", 0, 0, 0.5], ["Ta", "2d", "1/3", "2/3", 0.8229], ["O", "3e", 0.5, 0, 0], ["O", "6i", 0.1709, 0.8291, 0.6743]], "relaxed_in": "r²SCAN+D3", "starting_structure": "a measured one from the Crystallography Open Database"}, "values": {"electronic_permittivity": "4.36 (in HSE06, on the structure from r²SCAN+D3)", "static_permittivity": 24.2, "refractive_index": "2.087 (in HSE06, on the structure from r²SCAN+D3)", "birefringence": "0.014 (in HSE06, on the structure from r²SCAN+D3)", "lowest_optical_vibration_at_Γ_in_cm⁻¹": "102 (in r²SCAN+D3)", "highest_vibration_at_Γ_without_the_longitudinal_shift_in_cm⁻¹": "818 (in r²SCAN+D3)", "highest_vibration_at_Γ_with_the_longitudinal_shift_in_cm⁻¹": 818}, "notes_on_the_results": {"notes": ["Our DFT code calculated the vibrations at Γ and the Born charges in r²SCAN+D3, from the forces and the Berry phases with atoms moved, for the relaxed crystal, in its magnetic order and averaged over that order's domains. Perturbation theory here doesn't take that functional with spin, so the electronic permittivity is HSE06's, on the same structure. The field's k-mesh was a little too coarse. So the response is corrected by half of the change that PBEsol+U shows from that mesh to a converged one, since HSE06's electronic permittivity changed by about that share in our tests. Uncorrected, its mean is 4.31. In our tests HSE06's electronic permittivity was 5% below the measured one in MnO, and 7 to 25% below PBEsol+U's in four oxides.", "Electronic permittivity ε∞, with the ions held: 4.38 in the plane of a and b and 4.32 along c, with a mean of 4.36. Well below the gap and above the vibrations, the mean gives a refractive index of 2.087, and the birefringence is 0.014, with the lower index for a field along c.", "Born charges in e, as means over directions: Ba1 +2.79 (principal values +2.43, +2.96 and +2.96), Ba2 +2.81, Ni +2.42, Ta +6.76, O1 −3.00 (principal values −5.20, −1.92 and −1.87), O2 −2.56 (principal values −3.92, −1.89 and −1.87).", "Static permittivity, with the ions free and the cell held: 25.7 in the plane of a and b and 21.2 along c, with a mean of 24.2. Of the 19.8 that the ions add to the mean, 6.30 comes from the vibration at 242 cm⁻¹ (kinetic energy 62% O and 36% Ni), 3.83 from that at 227 cm⁻¹ (43% O, 29% Ni and 26% Ta) and 2.90 from that at 285 cm⁻¹ (70% O and 26% Ta). The lowest vibration that adds 0.1 or more is at 102 cm⁻¹ (90% Ba), and adds 0.13. The polar vibrations' mean frequency, weighted by what each adds and taken over inverse squares, is 208 cm⁻¹.", "Optical vibrations at Γ, without the longitudinal shift, run from 102 to 818 cm⁻¹, and number 42. The lowest one's kinetic energy is 90% Ba, and the highest one's 100% O. With the field that a long polar wave brings, the highest frequency in any direction is 818 cm⁻¹.", "For comparison, the crystal was relaxed again and calculated wholly in PBEsol, with a U of 6.2 eV on Ni, without dispersion forces. Its volume there is 0.3% smaller. That gives a mean electronic permittivity of 4.96 and a static one of 27.7, with the lowest vibration at 95 cm⁻¹."], "on_the_method": {"caveats": ["Our DFT code calculated the vibrations at Γ and the Born charges in r²SCAN+D3, from the forces and the Berry phases with atoms moved, for the relaxed crystal, in its magnetic order and averaged over that order's domains. Perturbation theory here doesn't take that functional with spin, so the electronic permittivity is HSE06's, on the same structure. The field's k-mesh was a little too coarse. So the response is corrected by half of the change that PBEsol+U shows from that mesh to a converged one, since HSE06's electronic permittivity changed by about that share in our tests. Uncorrected, its mean is 4.31. In our tests HSE06's electronic permittivity was 5% below the measured one in MnO, and 7 to 25% below PBEsol+U's in four oxides."]}}, "run_times": {"this_calculation": ["Our DFT code, r²SCAN+D3 finite-difference Γ-point phonons with their ground state (30 atoms, 24 k-points, spin-polarised): 21 min on 16 vCPUs (AMD EPYC).", "Our DFT code, r²SCAN+D3 single point with Berry-phase polarisation, 28 runs (30 atoms, 48 k-points, spin-polarised): 87 s to 2.8 min each on 16 vCPUs, summing to 55 min.", "Our DFT code, HSE06 single point (30 atoms, 8 k-points, spin-polarised): 25 s on 16 vCPUs (AMD EPYC).", "Our DFT code, HSE06 DFPT permittivity and Born charges with their ground state (30 atoms, 8 k-points, spin-polarised): 29 min on 32 vCPUs (Intel Xeon).", "Our DFT code, PBEsol+U single point (30 atoms, 24 k-points, spin-polarised): 29 s on 4 vCPUs (Intel Xeon).", "Our DFT code, PBEsol+U single point, 2 runs (30 atoms, 96 k-points, spin-polarised): 15 to 69 s each on 16 vCPUs.", "Our DFT code, PBEsol+U single point with band energies, 6 runs (30 atoms, 96 k-points, spin-polarised): from 18 s (bands at 21 k-points) to 90 s (bands at 10 k-points) on 16 vCPUs (AMD EPYC), summing to 4.0 min.", "Our DFT code, PBEsol+U DFPT permittivity and Born charges with their ground state (30 atoms, 8 k-points, spin-polarised): 1.8 min on 16 vCPUs (AMD EPYC).", "Our DFT code, PBEsol+U DFPT permittivity and Born charges with their ground state (30 atoms, 24 k-points, 160-point k-mesh for the field's response in a reduced basis, spin-polarised): 5.2 min on 32 vCPUs (Intel Xeon).", "Our DFT code, PBEsol+U relaxation (30 atoms, 24 k-points, spin-polarised, 5 steps): 11 s on 16 vCPUs (AMD EPYC).", "Our DFT code, PBEsol+U DFPT Γ-point phonons, permittivity and Born charges with their ground state (30 atoms, 24 k-points, 160-point k-mesh for the field's response in a reduced basis, spin-polarised): 15 min on 32 vCPUs (AMD EPYC).", "Together these used 48 vCPU-hours."]}}